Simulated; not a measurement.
{"formula": "CsY(BH4)4", "space_group": "I4_1/a", "property": "electronic permittivity and Born charges", "method": {"name": "HSE06 perturbation theory, with the ions held, on the structure from r²SCAN", "program": "dft", "known_error": "In our tests of HSE06 on 19 crystals without moments, the electronic permittivity was typically 2% from the measured one, and at worst 35% too low."}, "notes": ["The indices and the reflectance, at normal incidence, hold well below the gap and above the vibrations, and the polarisability is by Clausius and Mossotti's relation. A single permittivity is a mean over directions, and the single index and the reflectance follow from the mean electronic permittivity. The principal indices are listed lowest first, and the birefringence is their spread.", "Tensors have x along a and y in the plane of a and b, and a Born tensor is that of the atom at its site's listed position, with a row for each direction of the field. An element's sites are numbered in the structure's order.", "The remaining notes are on the crystal's structure and ground state.", "The gap in r²SCAN is typically 20 to 30% too narrow, by our tests."], "caution": "Some of these results are doubtful; see the notes after them.", "values": {"electronic_permittivity": 2.34, "refractive_index": 1.53, "principal_refractive_indices": [1.526, 1.533, 1.533], "birefringence": 0.007, "reflectance_below_the_gap": 0.044, "electronic_polarisability_Å3_per_formula_unit": 19.7, "electronic_permittivity_tensor": [[2.35, 0, 0], [0, 2.35, 0], [0, 0, 2.33]], "born_charges_e": [{"site": "Cs", "mean": 1.33, "tensor": [[1.31, 0.02, 0], [-0.02, 1.31, 0], [0, 0, 1.36]]}, {"site": "Y", "mean": 2.76, "tensor": [[2.83, -0.07, 0], [0.07, 2.83, 0], [0, 0, 2.63]]}, {"site": "B", "mean": 0.1, "tensor": [[0.07, 0.01, 0.01], [0.01, 0.14, 0], [0.03, 0, 0.09]]}, {"site": "H1", "mean": -0.28, "tensor": [[-0.37, 0.13, 0], [0.18, -0.29, -0.08], [0.07, -0.11, -0.18]]}, {"site": "H2", "mean": -0.32, "tensor": [[-0.17, 0.08, 0.05], [0.09, -0.29, -0.12], [0.01, -0.03, -0.49]]}, {"site": "H3", "mean": -0.23, "tensor": [[-0.31, -0.11, 0.19], [-0.12, -0.14, 0.07], [0.18, 0.06, -0.23]]}, {"site": "H4", "mean": -0.3, "tensor": [[-0.5, 0.07, 0.06], [-0.01, -0.2, 0.07], [0.13, 0.05, -0.19]]}]}, "structure": {"origin_choice": 2, "cell": {"a": 7.576, "c": 18.629}, "sites": [["Cs", "4a", 0, 0.25, 0.125], ["Y", "4b", 0, 0.25, 0.625], ["B", "16f", 0.1124, -0.0022, 0.6962], ["H", "16f", 0.0435, 0.4712, 0.7099], ["H", "16f", 0.1203, 0.4681, 0.369], ["H", "16f", 0.1271, 0.0801, 0.9805], ["H", "16f", 0.1151, 0.446, 0.543]], "relaxed_in": "r²SCAN", "starting_structure": "a calculated one from the Materials Project"}, "ground_state": {"method": "r²SCAN", "program": "dft", "energy_above_hull_meV_per_atom": 0, "magnetic_order": "none"}, "notes_on_the_results": {"notes": ["The structure's stability wasn't tested in HSE06. In r²SCAN a vibration at Γ is imaginary, at 132i cm⁻¹."]}, "run_times": {"this_property": ["HSE06 single point (44 atoms, 9 k-points): 14 s on 16 vCPUs (AMD EPYC).", "HSE06 DFPT permittivity and Born charges with their ground state (44 atoms, 9 k-points, further k-points of its own for the field's response): 37 s on 32 vCPUs (AMD EPYC).", "Together these used 23 vCPU-minutes."]}}